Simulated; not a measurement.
{"formula": "Ba4Au", "space_group": "Pm-3m", "property": "Bader charges", "method": {"name": "r²SCAN, with Bader's analysis of the density", "program": "our DFT code", "known_error": "In our tests on over 100 crystals, our DFT code's and VASP's mean charges of an element differed by 0.01 e in the median, and by about 0.3 e at most, in perchlorates, where our DFT code's match a calculation with all the electrons."}, "notes": ["Sites are numbered by element in the order of the structure's list, and are given only where an element's atoms differ by 0.05 e or more.", "A Bader charge is not an oxidation state: in a salt it's usually smaller, and in an alloy it also counts how the atoms share the space.", "Our own script averages the atoms' charges, and gives any maximum of the density on a bond between two like atoms of a non-metal or metalloid to those atoms.", "Electrons between the atoms, as in an electride, count as an atom's unless the density has a maximum there.", "The values leave out spin–orbit coupling."], "caution": "The crystal's structure or ground state is in some doubt; see the notes after the results.", "structure": {"cell": {"a": 6.569}, "sites": [["Ba", "1a", 0, 0, 0], ["Ba", "3c", 0, 0.5, 0.5], ["Au", "1b", 0.5, 0.5, 0.5]], "relaxed_in": "r²SCAN", "starting_structure": "a calculated one from the Alexandria database"}, "values": {"mean_charges_e": {"Ba": 0.45, "Au": -1.79}, "charges_of_unlike_sites_e": {"Ba1": -0.27, "Ba2": 0.69}, "mean_basin_volumes_Å3": {"Ba": 57.8, "Au": 52.5}}, "ground_state": {"method": "r²SCAN", "program": "our DFT code", "energy_above_hull_meV_per_atom": 13, "magnetic_order": "none"}, "notes_on_the_results": {"notes": ["The remaining notes are on the crystal's structure and ground state.", "Another structure of this formula, one from our own calculations in space group I4/mmm, lies 7 meV per atom below the crystal."]}, "run_times": {"this_property": ["Our DFT code, r²SCAN single point with Bader charges (5 atoms, 500 k-points): 11 s on 4 vCPUs (AMD EPYC)."]}}